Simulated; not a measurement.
{"formula": "Y3Au7Ga4", "space_group": "C2/m", "property": "pair of antisites", "of": {"defect": "Au and Ga on each other's sites", "charge": 0}, "method": {"name": "r²SCAN supercell, relaxed in a fixed cell", "program": "dft", "known_error": "It wasn't checked against measurement; in our tests larger cells changed it by up to 0.52 eV, and may change it by more where the two atoms aren't neighbours or leave their sites."}, "notes": ["Two nearby atoms of unlike elements, from among Au, Ga and Y, were exchanged in a supercell of 56 atoms that repeats every 10.3 Å, and all atoms were relaxed in the fixed cell.", "An element's sites are numbered in the order in which the structure lists them.", "The values leave out spin–orbit coupling."], "values": {"energy_to_exchange_two_nearby_atoms_eV": 0.08}, "structure": {"cell": {"a": 16.202, "b": 4.34, "c": 9.359, "beta": 124.33}, "sites": [["Y", "2a", 0, 0, 0], ["Y", "4i", 0.3184, 0, 0.3247], ["Au", "2c", 0, 0, 0.5], ["Au", "4i", 0.1407, 0, 0.4021], ["Au", "4i", 0.3146, 0, 0.9548], ["Au", "4i", 0.4997, 0, 0.7309], ["Ga", "4i", 0.1246, 0, 0.8413], ["Ga", "4i", 0.324, 0, 0.6947]], "relaxed_in": "r²SCAN", "starting_structure": "a calculated one from the Alexandria database"}, "ground_state": {"method": "r²SCAN", "program": "dft", "energy_above_hull_meV_per_atom": 14, "magnetic_order": "none"}, "notes_on_the_results": {"notes": ["The cheapest pair that stays exchanged is Au1–Ga1 (2.65 Å), whose exchange takes 0.08 eV.", "The mean distance to the atoms that were nearest to each site goes from 2.77 to 2.70 Å with Ga on Au1's site (3 Au and 1 Ga) and from 2.69 to 2.83 Å with Au on Ga1's site (1 Ga and 5 Au, which end at 2.63 to 2.91 Å).", "One Y lies 6.4 Å away, about as far as the supercell reaches, yet its bond to one Au, which is 4.4 Å from the defect, goes from 3.43 to 3.57 Å. So the distortion may be that of the defect and its copies together, and a lone one's may differ. A learned potential (PET-OMat) gave DFT its first guesses, and found no other low minimum by pushing the atoms around this pair, leaving aside any in which it goes back. Also relaxed: Au4–Ga1 (2.74 Å), 0.16 eV higher; Au2–Ga2 (2.54 Å), 0.16 eV higher; Au4–Ga2 (2.67 Å), 0.21 eV higher; Au2–Ga1 (3.55 Å), 0.21 eV higher; Au3–Ga1 (2.68 Å), 0.33 eV higher; Au3–Ga1 (2.63 Å), 0.35 eV higher; Au1–Ga2 (4.69 Å), 0.35 eV higher; Au2–Ga2 (2.67 Å), 0.37 eV higher; Au1–Ga2 (4.48 Å), 0.41 eV higher; Au3–Ga2 (2.52 Å), 0.52 eV higher; Ga2–Y1 (5.60 Å), 2.34 eV higher; Au2–Y1 (3.11 Å), 2.69 eV higher; and 2 more. Part of that comparison is only on the relaxation's coarser k-points. Ga2–Y1 (3.44 Å), Ga2–Y2 (3.10 Å) and Au3–Y2 (3.14 Å) don't count, since on relaxing one of the two atoms goes back to its own site. Further pairs were relaxed only with that potential, which puts Ga1–Y1 (3.11 Å), Au4–Y2 (3.24 Å), Au4–Y1 (3.32 Å) and 9 more higher, though it can misrank them."]}, "run_times": {"this_property": ["The learned potential PET-OMat, relaxations of a supercell with an antisite pair, 2 runs (56 atoms): 53 s (3 defect positions) and 93 s (27 defect positions) on 16 vCPUs (AMD EPYC).", "r²SCAN relaxation in a fixed cell, 20 runs (56 atoms, 16 k-points): from 60 s (6 steps) to 5.6 min (26 steps) on 16 vCPUs, summing to 38 min.", "r²SCAN single point, 3 runs: from 55 s (14 atoms, 576 k-points) to 3.6 min (56 atoms, 144 k-points) on 16 vCPUs (AMD EPYC), summing to 8.2 min.", "r²SCAN single point (14 atoms, 64 k-points): 17 s on 4 vCPUs (Intel Xeon).", "Together these used 13 vCPU-hours.", "Its runs, timed or not, include those on the perfect crystal."]}}